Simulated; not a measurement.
{"formula": "SrCl2·2H2O", "space_group": "C2/c", "property": "Seebeck coefficient against doping and temperature", "of": {"carriers": "holes"}, "method": {"name": "Boltzmann equation at a constant relaxation time, on HSE06's bands with spin–orbit coupling, as our own script fitted them to its levels and r²SCAN's", "program": "The DFT code and BoltzTraP2 26.3.1", "known_error": "In our only tests with gaps over 1 eV in r²SCAN, on three oxides and TiCoSb, whose gaps reach 2.2 eV, it fell short of all 14 measured coefficients, typically by a third."}, "notes": ["BoltzTraP2 interpolated the bands from 205 k-points that symmetry leaves distinct, and misses further points near the edges by about 1 meV.", "Each mass is that of one parabolic band with as many holes and the same conductivity or Seebeck coefficient.", "While one sign of carrier conducts, the coefficient depends on how the relaxation time changes with energy, and not on its length. The second set of values has scattering in proportion to the density of states, which in doped crystals missed measurements by more, nearly always falling short, and sometimes had the wrong sign.", "The highest power factor is sought among the dopings of 10¹⁷ to 10²¹ per cm³ that give the coefficient the carriers' own sign, and leave the Fermi level within 0.5 eV of the gap.", "Doping only moves the Fermi level in the static crystal's bands, which is crude at 10²¹ per cm³. Phonon drag and polarons are left out, and whether the crystal can be so doped or so heated isn't calculated.", "The remaining notes are on the crystal's structure and ground state.", "The gap in r²SCAN+rVV10 is typically 20 to 30% too narrow, by our tests."], "caution": "Some of these results are doubtful; see the notes after them.", "structure": {"cell": {"a": 11.596, "b": 6.359, "c": 6.633, "beta": 106.23}, "sites": [["Sr", "4e", 0, 0.2391, 0.25], ["O", "8f", 0.1094, 0.0837, 0.9734], ["H", "8f", 0.1222, 0.1966, 0.8799], ["H", "8f", 0.1904, 0.0466, 0.057], ["Cl", "8f", 0.1477, 0.4068, 0.6564]], "relaxed_in": "r²SCAN+rVV10", "starting_structure": "a measured one, of the deuterated compound, from the Crystallography Open Database"}, "values": {"net_doping_per_cm3": [1e+18, 1e+19, 1e+20, 1e+21], "seebeck_coefficient_microvolt_per_K": {"300 K": [642, 445, 253, 95], "600 K": [730, 532, 335, 146], "900 K": [772, 573, 376, 181]}, "seebeck_coefficient_with_scattering_by_density_of_states_microvolt_per_K": {"300 K": [568, 371, 183, 59], "600 K": [676, 478, 283, 112], "900 K": [729, 530, 333, 144]}, "seebeck_coefficient_by_axis_microvolt_per_K": {"best conducting": {"300 K": [646, 448, 257, 100], "600 K": [734, 535, 338, 149], "900 K": [772, 574, 376, 180]}, "second": {"300 K": [631, 433, 240, 68], "600 K": [710, 511, 314, 126], "900 K": [767, 569, 372, 185]}, "third": {"300 K": [613, 415, 221, 43], "600 K": [692, 494, 297, 115], "900 K": [764, 566, 369, 190]}}, "conductivity_over_relaxation_time_1e18_per_ohm_m_s": {"300 K": [0.014, 0.14, 1.3, 10], "600 K": [0.01, 0.1, 0.98, 8.4], "900 K": [0.0076, 0.076, 0.75, 6.6]}, "conductivity_over_relaxation_time_by_axis_1e18_per_ohm_m_s": {"best conducting": {"300 K": [0.035, 0.35, 3.4, 27], "600 K": [0.026, 0.26, 2.6, 23], "900 K": [0.02, 0.2, 2.0, 18]}, "second": {"300 K": [0.0038, 0.038, 0.36, 2.4], "600 K": [0.0024, 0.024, 0.23, 1.8], "900 K": [0.0017, 0.017, 0.17, 1.4]}, "third": {"300 K": [0.0024, 0.024, 0.22, 1.2], "600 K": [0.0013, 0.013, 0.12, 0.85], "900 K": [0.00087, 0.0086, 0.084, 0.69]}}, "fermi_level_below_the_valence_band_top_eV": {"300 K": [-0.13, -0.07, -0.01, 0.09], "600 K": [-0.32, -0.2, -0.08, 0.06], "900 K": [-0.54, -0.36, -0.18, 0.01]}, "conductivity_mass_in_electron_masses": {"300 K": [2.0, 2.1, 2.1, 2.8], "600 K": [2.8, 2.8, 2.9, 3.4], "900 K": [3.7, 3.7, 3.8, 4.3]}, "seebeck_mass_in_electron_masses": {"300 K": [3.2, 3.2, 3.2, 3.4], "600 K": [3.1, 3.1, 3.1, 2.9], "900 K": [2.9, 2.9, 2.9, 2.7]}, "highest_power_factor_over_relaxation_time_1e10_W_per_m_K2_s": {"300 K": 11, "600 K": 19, "900 K": 22}, "doping_at_that_power_factor_per_cm3": {"300 K": 4e+20, "600 K": 7e+20, "900 K": 9e+20}, "seebeck_coefficient_at_that_power_factor_microvolt_per_K": {"300 K": 150, "600 K": 179, "900 K": 187}, "gap_of_these_bands_eV": 6.68}, "ground_state": {"method": "r²SCAN+rVV10", "program": "dft", "energy_above_hull_meV_per_atom": 0, "magnetic_order": "none"}, "notes_on_the_results": {"notes": ["The bands are r²SCAN's, corrected by a fit to HSE06's own levels at 42 k-points. Near the edges the fit misses a point that is left out of it by about 1 meV, on average.", "The bands have a gap of 6.68 eV, against a gap of 5.96 eV in r²SCAN with spin–orbit coupling.", "Within 0.3 eV of their top, the valence bands have maxima at Γ (one valley) and at the zone-boundary point k = (1, 0, 0) (one valley, 0.25 eV lower). Here k is in the reciprocal axes of the conventional cell. Valleys with a barrier of under 15 meV between them count as one.", "The values without an axis are for grains of all orientations side by side. In so low a symmetry the axes are the conductivity's principal ones, which are found anew at each doping and temperature. It can conduct under 5% as well along the third as it does at best, so the coefficient there is of little use."]}, "run_times": {"this_property": ["r²SCAN single point (18 atoms, 48 k-points): 7 s on 4 vCPUs (AMD EPYC).", "r²SCAN single point (18 atoms, 180 k-points): 5 s on 16 vCPUs (AMD EPYC).", "r²SCAN single point with band energies (18 atoms, 48 k-points, bands at 92 k-points): 8 s on 16 vCPUs (AMD EPYC).", "r²SCAN single point with band energies (18 atoms, 48 k-points, bands at 5 k-points): 7 s on 4 vCPUs (AMD EPYC).", "r²SCAN+SOC single point with band energies, 4 runs (18 atoms, 48 k-points): from 9 s (bands at 10 k-points) to 22 s (bands at 130 k-points) on 16 vCPUs (AMD EPYC), summing to 65 s.", "Gaussian-process model of a hybrid's correction to the bands, 3 runs: 2 s each on 4 vCPUs (Intel Xeon), summing to 6 s.", "HSE06+SOC single point with band energies, 2 runs (18 atoms, 3×3×3 k-mesh, light settings): 61 s (bands at 14 k-points) and 64 s (bands at 18 k-points) on 16 vCPUs (AMD EPYC).", "BoltzTraP2, band interpolation and Boltzmann transport (18 atoms, 10 bands, 205 irreducible k-points): 8 s on 4 vCPUs (Intel Xeon).", "BoltzTraP2, band interpolation and search for valleys (18 atoms, 10 bands, 205 irreducible k-points): 2 s on 4 vCPUs (Intel Xeon).", "Together these used 56 vCPU-minutes."]}}